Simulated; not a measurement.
{"material": "amorphous SiO₂/largely crystalline HfO₂ with an oxide layer of Sn", "family": "dipole layers between amorphous silica and largely crystalline hafnia", "design": {"dopant": "Sn", "codopant": null, "share": 50}, "added_cations_1e14_per_cm2": {"Sn": 7.26}, "method": "Learned potentials made this structure. NEP89 quenched the two films, and PET-MAD relaxed them, and then, with every mass set to 25 u, melted the middle of the stack at 5000 K, held it at 3200 K for 4.5 ps, cooled it to 1400 K in 9 ps and then to 100 K, and relaxed it. r²SCAN at 500 eV (PAW, Γ point, dipole correction) then relaxed it for up to 12 steps, towards 0.12 eV/Å. Atoms tagged 0 stayed where the potentials put them, and those tagged 2 moved as one body. The undoped stacks' and crystalline oxides' values were calculated beforehand in the DFT code, with the same PAW files. A threshold shift is the vacuum step of a blank, which is the same stack with a layer of HfO₂, less this stack's.", "check_against_measurements": "This method missed its check: for six elements, differences between mean shifts were 0.32 V off, where 0.25 was allowed and predicting no change gives 0.44. That supports a large change's direction, and not its size. The other quantities are unchecked. No measured shift was compared for Sn.", "limits": "There is no silicon channel, gate metal or fixed charge, and the layer was put at the interface by hand. The potentials have no explicit long-range electrostatics. PET-MAD's energies favour large dipoles more than r²SCAN's do, so it probably exaggerates differences between layers. The slab's free faces can set its gap. The melt's height is fixed by an assumed volume for each oxide, which the added thickness mostly repeats.", "note": "This is one small glass. Its step scatters from glass to glass by 0.6 to 1.2 V, depending on the layer, so only the mean of many is a prediction. A state's shares are as the DFT code divides it among the atoms, and another division would give other shares.", "zero_of_the_shifts": "The blank only adds HfO₂ to HfO₂, which should shift nothing, yet its vacuum step lies 0.26 ± 0.05 V from that of the stack with no layer, for an unknown cause. So the zero of these shifts is unsure by about that much, and those from the blank were mostly more negative than the measured ones. This layer's mean shift is negative from the blank and positive from the stack with no layer, so the calculation doesn't show which way it moves a threshold.", "threshold_shift_of_all_cells_V": {"mean": -0.005, "standard_error": 0.066, "cells": 121, "mean_from_the_stack_with_no_layer": 0.246}, "r2SCAN": {"vacuum_step_hafnia_less_silica_eV": -1.415, "slab_gap_eV": 2.863, "highest_filled_state_shares": {"O": 0.95, "Si": 0.0, "Hf": 0.04, "Sn": 0.0}, "lowest_empty_state_shares": {"O": 0.58, "Si": 0.04, "Hf": 0.04, "Sn": 0.34}, "threshold_shift_V": -0.008, "largest_force_left_eV_per_angstrom": 0.579, "dopants": {"Sn": {"effective_coordination_number": 5.18, "oxygen_bond_angstrom": 2.044, "share_of_its_oxygens_on_Si": 0.47, "share_of_its_oxygens_on_Hf": 0.58}}, "Si_O_Si_bridges": 39, "oxygens_on_one_Si": 18, "O_O_bonds": 0}, "structure_from_the_learned_potentials": {"cell_angstrom": [10.5, 10.5, 29.0], "elements": "O O Si O O O O O O Si Si O Si Si Si O O O Si O O O Si O O O Si Si O O Si O O O Si O Si O O Si O O O O O Si O Si O Si Si O O Si Si Si O O O O O Si O O O O Si Si O O O O Hf Hf O Hf O O Hf O Hf O O Hf Hf O Hf O Hf O O O O O O Hf O O O O O Hf O Hf O O Hf Hf O O Hf O O O O O O O O O Hf O O O O Hf O O Hf Hf Hf O O Hf O Hf Hf O O O O O Hf O Sn Sn Sn Sn O O O O O O O O O O O O O Sn O Sn O O Sn Sn", "tags": "100001000111110101000100000111101001000111011101100111001001000100101010111212121111222121222211111122111121212122212122121122121111222222221122111111111111111111111111", "positions_angstrom": [[6.595, 9.085, 11.967], [2.27, 1.735, 8.502], [4.449, 5.534, 6.305], [8.019, 7.15, 5.312], [8.524, 3.012, 6.536], [0.238, 5.125, 10.629], [5.318, 6.712, 5.564], [0.569, 9.319, 8.752], [6.514, 10.289, 7.802], [2.761, 0.734, 9.733], [4.212, 5.389, 11.149], [5.614, 8.689, 9.672], [0.203, 1.077, 11.509], [10.406, 9.999, 13.915], [6.81, 8.898, 8.62], [4.745, 4.016, 14.984], [5.598, 1.404, 5.939], [8.314, 9.019, 9.244], [6.651, 0.181, 6.204], [6.735, 7.722, 7.51], [9.37, 0.597, 7.956], [1.777, 8.323, 17.669], [8.494, 4.187, 7.649], [1.124, 5.967, 8.428], [9.398, 8.479, 7.003], [2.342, 7.92, 7.281], [1.857, 1.486, 6.914], [9.85, 3.797, 10.307], [4.0, 1.102, 10.795], [7.416, 8.116, 14.309], [7.595, 3.251, 12.329], [7.057, 4.287, 8.35], [3.683, 4.954, 12.587], [2.818, 5.676, 6.21], [5.484, 4.293, 8.694], [0.214, 2.577, 10.901], [4.62, 2.615, 6.437], [8.17, 0.663, 5.767], [8.886, 5.684, 7.233], [5.32, 8.46, 11.231], [10.22, 1.998, 15.94], [5.425, 6.317, 14.346], [1.88, 10.378, 6.682], [4.76, 6.952, 11.377], [8.506, 2.715, 13.579], [1.474, 5.936, 9.989], [4.791, 5.529, 7.9], [6.02, 7.683, 15.032], [3.956, 9.314, 11.935], [1.972, 9.331, 7.916], [1.638, 6.504, 6.961], [8.477, 3.966, 11.161], [0.449, 9.255, 12.534], [6.075, 4.746, 14.438], [9.27, 1.555, 6.632], [6.573, 7.714, 5.89], [1.616, 7.434, 10.59], [0.367, 1.914, 6.355], [4.869, 4.063, 5.705], [5.427, 0.582, 13.396], [4.868, 2.918, 8.039], [9.285, 6.987, 6.351], [3.149, 9.836, 8.908], [6.506, 4.318, 12.919], [9.59, 3.572, 8.677], [6.321, 9.27, 5.418], [4.123, 0.554, 12.363], [9.541, 9.507, 8.259], [1.53, 0.427, 10.767], [3.066, 2.214, 6.117], [2.926, 5.274, 10.165], [0.346, 6.641, 5.959], [4.971, 4.133, 19.57], [8.453, 4.194, 19.543], [10.264, 0.263, 20.056], [3.236, 0.576, 22.151], [4.978, 2.718, 18.042], [8.486, 9.668, 21.672], [4.983, 9.43, 19.487], [6.735, 7.263, 23.685], [3.173, 5.13, 14.513], [6.823, 8.34, 19.728], [10.33, 8.285, 19.65], [6.728, 1.602, 18.252], [10.236, 5.824, 22.162], [3.232, 4.449, 23.636], [8.489, 3.159, 23.258], [3.215, 3.028, 19.807], [4.987, 8.41, 23.256], [6.691, 0.33, 19.915], [1.487, 6.94, 21.87], [4.985, 1.694, 21.865], [4.986, 6.942, 21.867], [3.234, 9.7, 23.619], [1.408, 0.414, 18.043], [8.585, 9.555, 19.52], [8.79, 10.391, 14.0], [8.602, 0.495, 18.094], [1.608, 2.907, 17.885], [1.908, 3.661, 14.643], [10.234, 7.262, 23.685], [3.236, 5.823, 22.162], [3.322, 0.336, 19.863], [1.495, 4.163, 19.563], [4.942, 8.016, 18.052], [10.169, 5.486, 20.085], [6.735, 5.826, 22.159], [3.207, 1.663, 18.225], [10.24, 2.009, 23.679], [3.341, 1.307, 16.031], [8.486, 8.413, 23.257], [3.187, 8.295, 19.786], [8.491, 4.418, 21.679], [1.49, 1.693, 21.86], [1.482, 9.665, 21.672], [6.801, 3.018, 19.742], [6.738, 9.705, 23.628], [6.762, 7.091, 16.382], [4.991, 9.666, 21.673], [10.241, 4.452, 23.636], [1.516, 9.507, 19.504], [3.236, 2.006, 23.685], [6.7, 5.528, 20.053], [10.359, 6.738, 16.365], [4.982, 4.416, 21.679], [4.985, 3.159, 23.26], [4.986, 5.53, 18.112], [6.736, 4.452, 23.63], [3.277, 6.795, 18.304], [6.623, 6.819, 18.416], [1.476, 7.939, 15.738], [3.278, 5.542, 20.014], [8.485, 6.942, 21.868], [10.238, 0.574, 22.152], [6.736, 2.012, 23.681], [1.486, 8.409, 23.256], [6.736, 0.577, 22.153], [3.238, 7.26, 23.688], [10.235, 9.703, 23.627], [8.487, 1.693, 21.865], [0.346, 1.135, 13.18], [2.87, 6.455, 16.15], [1.489, 3.158, 23.258], [1.486, 4.414, 21.677], [5.079, 0.418, 15.533], [10.312, 1.694, 18.011], [2.09, 8.302, 12.23], [1.704, 1.707, 14.752], [6.925, 1.901, 11.704], [4.979, 8.911, 15.223], [9.279, 0.383, 11.202], [8.435, 5.687, 18.167], [5.102, 0.195, 17.745], [8.618, 8.251, 17.777], [2.93, 1.006, 13.269], [2.305, 7.267, 13.872], [8.318, 2.964, 17.623], [10.165, 3.03, 19.535], [7.356, 4.53, 15.401], [5.303, 4.518, 10.297], [1.188, 10.207, 15.032], [7.674, 0.211, 12.401], [1.438, 5.724, 18.303], [10.18, 6.727, 18.417], [10.184, 8.489, 14.747], [6.752, 1.452, 16.02], [8.673, 7.765, 15.809], [8.327, 2.757, 15.559]]}, "structure_after_r2SCAN": {"cell_angstrom": [10.5, 10.5, 29.0], "elements": "O O Si O O O O O O Si Si O Si Si Si O O O Si O O O Si O O O Si Si O O Si O O O Si O Si O O Si O O O O O Si O Si O Si Si O O Si Si Si O O O O O Si O O O O Si Si O O O O Hf Hf O Hf O O Hf O Hf O O Hf Hf O Hf O Hf O O O O O O Hf O O O O O Hf O Hf O O Hf Hf O O Hf O O O O O O O O O Hf O O O O Hf O O Hf Hf Hf O O Hf O Hf Hf O O O O O Hf O Sn Sn Sn Sn O O O O O O O O O O O O O Sn O Sn O O Sn Sn", "tags": "100001000111110101000100000111101001000111011101100111001001000100101010111212121111222121222211111122111121212122212122121122121111222222221122111111111111111111111111", "positions_angstrom": [[6.628, 8.968, 11.935], [2.27, 1.735, 8.502], [4.449, 5.534, 6.305], [8.019, 7.15, 5.312], [8.524, 3.012, 6.536], [0.277, 5.09, 10.626], [5.318, 6.712, 5.564], [0.569, 9.319, 8.752], [6.514, 10.289, 7.802], [2.718, 0.716, 9.705], [4.209, 5.294, 11.134], [5.633, 8.543, 9.632], [0.14, 0.994, 11.421], [10.142, 9.5, 13.706], [6.81, 8.898, 8.62], [4.87, 3.328, 14.735], [5.598, 1.404, 5.939], [8.312, 9.016, 9.24], [6.651, 0.181, 6.204], [6.735, 7.722, 7.51], [9.37, 0.597, 7.956], [1.576, 7.52, 17.354], [8.494, 4.187, 7.649], [1.124, 5.967, 8.428], [9.398, 8.479, 7.003], [2.342, 7.92, 7.281], [1.857, 1.486, 6.914], [9.918, 3.747, 10.286], [3.88, 1.108, 10.81], [7.464, 7.084, 13.783], [7.422, 2.944, 11.991], [7.057, 4.287, 8.35], [3.633, 4.693, 12.496], [2.818, 5.676, 6.21], [5.484, 4.293, 8.694], [0.301, 2.516, 10.858], [4.62, 2.615, 6.437], [8.17, 0.663, 5.767], [8.886, 5.684, 7.233], [5.404, 8.271, 11.183], [10.093, 1.496, 15.726], [5.319, 5.728, 14.387], [1.88, 10.378, 6.682], [4.936, 6.755, 11.454], [8.091, 2.051, 13.268], [1.49, 5.981, 9.995], [4.791, 5.529, 7.9], [6.076, 7.164, 14.638], [4.044, 9.158, 11.641], [1.972, 9.331, 7.916], [1.638, 6.504, 6.961], [8.522, 3.77, 11.129], [0.133, 9.082, 12.218], [6.104, 4.249, 14.247], [9.27, 1.555, 6.632], [6.573, 7.714, 5.89], [1.688, 7.459, 10.578], [0.367, 1.914, 6.355], [4.869, 4.063, 5.705], [5.262, 0.517, 13.249], [4.868, 2.918, 8.039], [9.285, 6.987, 6.351], [3.149, 9.836, 8.908], [6.448, 4.032, 12.684], [9.59, 3.572, 8.677], [6.321, 9.27, 5.418], [4.052, 0.268, 12.208], [9.541, 9.507, 8.259], [1.477, 0.3, 10.711], [3.066, 2.214, 6.117], [2.942, 5.298, 10.134], [0.346, 6.641, 5.959], [4.897, 3.394, 19.152], [8.38, 3.552, 19.084], [10.241, -0.44, 19.57], [3.188, -0.185, 21.705], [4.918, 1.998, 17.659], [8.438, 8.907, 21.226], [4.944, 8.691, 19.058], [6.687, 6.502, 23.24], [3.267, 4.433, 14.389], [6.833, 7.598, 19.13], [10.259, 7.517, 19.384], [6.682, 0.929, 17.937], [10.188, 5.063, 21.716], [3.184, 3.689, 23.19], [8.441, 2.398, 22.813], [3.145, 2.286, 19.422], [4.939, 7.65, 22.81], [6.631, -0.442, 19.507], [1.439, 6.179, 21.424], [4.936, 0.934, 21.42], [4.938, 6.181, 21.422], [3.186, 8.939, 23.173], [1.418, -0.37, 17.635], [8.564, 8.797, 19.037], [8.585, 9.936, 13.82], [8.528, -0.129, 17.717], [1.57, 2.122, 17.488], [1.967, 3.007, 14.427], [10.186, 6.501, 23.239], [3.188, 5.062, 21.716], [3.294, -0.435, 19.463], [1.411, 3.424, 19.125], [4.808, 7.285, 17.615], [10.126, 4.77, 19.604], [6.687, 5.065, 21.713], [3.175, 0.917, 17.88], [10.192, 1.248, 23.233], [3.273, 0.641, 15.697], [8.438, 7.653, 22.811], [3.129, 7.537, 19.384], [8.443, 3.657, 21.233], [1.442, 0.933, 21.414], [1.433, 8.904, 21.226], [6.731, 2.3, 19.437], [6.69, 8.945, 23.182], [6.803, 6.939, 16.114], [4.943, 8.906, 21.227], [10.193, 3.691, 23.191], [1.459, 8.719, 19.115], [3.188, 1.245, 23.24], [6.611, 4.802, 19.584], [10.368, 5.928, 15.805], [4.934, 3.655, 21.234], [4.937, 2.398, 22.815], [4.868, 4.773, 17.62], [6.688, 3.692, 23.184], [3.166, 6.071, 17.899], [6.458, 6.034, 17.929], [1.363, 7.404, 15.322], [3.211, 4.796, 19.566], [8.436, 6.182, 21.422], [10.19, -0.186, 21.706], [6.688, 1.251, 23.236], [1.438, 7.648, 22.811], [6.688, -0.184, 21.708], [3.19, 6.499, 23.242], [10.187, 8.943, 23.181], [8.439, 0.933, 21.42], [0.194, 0.917, 13.07], [2.764, 5.889, 15.726], [1.441, 2.397, 22.812], [1.438, 3.653, 21.231], [5.068, -0.114, 15.227], [10.315, 0.874, 17.707], [2.026, 8.63, 12.092], [1.564, 1.116, 14.595], [6.735, 1.687, 11.246], [5.161, 8.476, 14.636], [9.198, 0.44, 10.984], [8.376, 5.162, 17.734], [5.051, -0.513, 17.344], [9.07, 7.754, 17.212], [2.693, 0.109, 13.043], [2.358, 7.462, 13.614], [8.038, 2.452, 17.306], [10.07, 2.328, 19.071], [7.466, 4.085, 15.107], [5.288, 4.426, 10.281], [0.871, 9.731, 14.842], [7.65, 0.155, 12.199], [1.374, 4.932, 17.818], [10.204, 6.093, 17.937], [10.084, 7.911, 14.334], [6.736, 0.852, 15.728], [8.701, 6.945, 15.349], [8.238, 2.191, 15.3]]}, "run_times": ["melt and quench of 2 cells with the learned potential PET-MAD, 64 runs (168 atoms): 2,210 to 6,397 s each on 4 vCPUs (AMD EPYC, Intel Xeon).", "r²SCAN relaxation, 126 runs (168 atoms): 108 to 1,826 s each on 16 vCPUs (AMD EPYC, Intel Xeon).", "HSE06 single point, 4 runs (168 atoms): 455 to 894 s each on 16 vCPUs (AMD EPYC, Intel Xeon)."]}